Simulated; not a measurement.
{"material": "amorphous SiO₂/largely crystalline HfO₂ with an oxide layer of 50% B and 50% Ca, at 10.9×10¹⁴ cations/cm²", "family": "thinner and thicker dipole layers between amorphous silica and largely crystalline hafnia", "design": {"dopant": "B", "codopant": "Ca", "share": 50, "cations": 12}, "added_cations_1e14_per_cm2": {"B": 5.44, "Ca": 5.44}, "method": "Learned potentials made this structure. NEP89 quenched the two films, and PET-MAD relaxed them, and then, with every mass set to 25 u, melted the middle of the stack at 5000 K, held it at 3200 K for 4.5 ps, cooled it to 1400 K in 9 ps and then to 100 K, and relaxed it. r²SCAN at 500 eV (PAW, Γ point, dipole correction) then relaxed it for up to 12 steps, towards 0.12 eV/Å. Atoms tagged 0 stayed where the potentials put them, and those tagged 2 moved as one body. The undoped stacks' and crystalline oxides' values were calculated beforehand in the DFT code, with the same PAW files. A threshold shift is the vacuum step of a blank, which is the same stack with a layer of HfO₂, less this stack's. The blank's layer has as many cations as this one. What HSE06 adds to the blank is taken from a blank with eight. No cell was tested for whether bonds still join the silica to the hafnia.", "check_against_measurements": "At this dose the method failed its check. With La, Al and Y, mean shifts from the blank were 0.37 V off, where predicting no shift gives 0.29, though the three came out in the measured order. From the stack with no layer, which wasn't the check's zero, they were 0.20 V off. The measured values were interpolated or scaled from other doses, and the other elements and quantities are unchecked at this one. No measured shift was compared for B. No measured shift was compared for Ca.", "limits": "There is no silicon channel, gate metal or fixed charge, and the layer was put at the interface by hand. The potentials have no explicit long-range electrostatics. PET-MAD's energies favour large dipoles more than r²SCAN's do, so it probably exaggerates differences between layers. The slab's free faces can set its gap. The melt's height is fixed by an assumed volume for each oxide, which the added thickness mostly repeats.", "note": "This is one small glass. Its step scatters from glass to glass by 0.6 to 1.2 V, depending on the layer, so only the mean of many is a prediction. A state's shares are as the DFT code divides it among the atoms, and another division would give other shares.", "zero_of_the_shifts": "The blank only adds HfO₂ to HfO₂, which should shift nothing, yet its vacuum step lies 0.41 ± 0.05 V from that of the stack with no layer, for an unknown cause. So the zero of these shifts is unsure by about that much, and those from the blank were mostly more negative than the measured ones.", "threshold_shift_of_all_cells_V": {"mean": -0.853, "standard_error": 0.074, "cells": 128, "mean_from_the_stack_with_no_layer": -0.443}, "r2SCAN": {"vacuum_step_hafnia_less_silica_eV": 0.065, "slab_gap_eV": 3.856, "highest_filled_state_shares": {"Si": 0.0, "O": 0.95, "Hf": 0.05, "Ca": 0.0, "B": 0.0}, "lowest_empty_state_shares": {"Si": 0.15, "O": 0.62, "Hf": 0.06, "Ca": 0.14, "B": 0.03}, "threshold_shift_V": -1.788, "largest_force_left_eV_per_angstrom": 0.152, "dopants": {"B": {"effective_coordination_number": 3.13, "oxygen_bond_angstrom": 1.389, "share_of_its_oxygens_on_Si": 0.59, "share_of_its_oxygens_on_Hf": 0.29}, "Ca": {"effective_coordination_number": 4.39, "oxygen_bond_angstrom": 2.31, "share_of_its_oxygens_on_Si": 0.52, "share_of_its_oxygens_on_Hf": 0.48}}, "Si_O_Si_bridges": 39, "oxygens_on_one_Si": 18, "O_O_bonds": 0}, "structure_from_the_learned_potentials": {"cell_angstrom": [10.5, 10.5, 30.0], "elements": "Si Si O O Si O O Si O Si Si Si O O O O Si Si O O O O Si O O O O O Si O Si O O O O O Si O Si O Si O O O O O O O O O Si O Si Si Si Si O Si O O O O O Si Si O O O O O O Si O O O O O O Hf O O O O O Hf O O Hf O Hf O O Hf O O O Hf Hf O Hf Hf O O Hf O O O O Hf Hf O Hf Hf Hf O O O O Hf O O O O O O O Hf O Hf Hf O O Hf O O O O Hf Hf Hf O Hf O O O Ca Ca O O O B Ca O O Ca B O O Ca O O B B B B O Ca O O O O", "tags": "100111101110010111010010101001011010100111000111111010001110000100111010112212212112222221111121121222211212222121211112221111112122212121211122111111111111111111111111111", "positions_angstrom": [[9.964, 5.244, 13.268], [10.06, 7.42, 6.49], [2.42, 7.739, 7.628], [3.591, 8.2, 10.032], [0.473, 1.066, 13.799], [0.787, 3.496, 9.685], [7.204, 6.275, 10.431], [6.4, 3.985, 7.036], [5.436, 9.996, 10.524], [5.241, 3.825, 15.182], [8.01, 1.041, 12.738], [7.18, 6.887, 6.184], [9.618, 8.591, 7.542], [1.877, 0.696, 10.727], [2.889, 2.609, 8.553], [0.788, 9.047, 9.799], [0.218, 4.793, 10.426], [7.664, 4.753, 9.804], [6.654, 5.325, 6.094], [9.496, 7.598, 11.008], [2.307, 5.9, 5.833], [6.117, 7.909, 5.453], [8.137, 6.918, 11.606], [0.992, 3.598, 7.027], [4.118, 4.328, 10.212], [8.722, 7.001, 5.624], [0.651, 10.127, 14.534], [6.251, 1.048, 8.6], [8.091, 9.01, 7.907], [8.539, 5.754, 12.69], [3.432, 8.661, 8.479], [0.276, 4.519, 12.037], [6.902, 4.101, 14.99], [0.709, 1.144, 8.474], [7.104, 3.67, 10.774], [4.889, 4.062, 7.606], [0.557, 7.733, 10.745], [2.571, 5.163, 8.307], [4.986, 8.916, 6.078], [0.317, 6.551, 13.704], [1.464, 10.48, 9.346], [7.28, 10.392, 13.631], [0.806, 8.001, 5.586], [0.138, 6.085, 7.251], [6.625, 2.439, 6.455], [4.754, 7.869, 12.223], [7.424, 0.962, 11.202], [1.075, 6.228, 10.244], [10.359, 3.859, 19.721], [9.27, 5.026, 9.847], [4.368, 9.044, 11.254], [2.778, 10.134, 8.471], [10.169, 9.349, 15.557], [1.266, 2.675, 8.362], [3.678, 4.028, 8.673], [6.469, 0.862, 6.976], [7.503, 8.121, 12.468], [7.526, 8.788, 13.955], [7.451, 2.445, 13.396], [7.447, 4.266, 8.236], [7.717, 10.283, 6.92], [4.834, 8.659, 7.684], [3.55, 8.438, 5.392], [6.772, 0.179, 9.915], [1.484, 5.181, 7.081], [7.299, 7.582, 7.67], [2.651, 6.868, 13.919], [7.832, 9.558, 9.41], [9.706, 10.281, 16.774], [5.354, 0.035, 6.051], [6.435, 8.147, 14.92], [2.321, 7.546, 6.014], [9.215, 6.496, 19.718], [8.972, 8.708, 14.683], [3.598, 4.376, 24.557], [6.043, 7.871, 24.605], [1.143, 2.001, 18.192], [6.363, 6.119, 22.793], [7.48, 0.871, 23.073], [7.132, 7.862, 20.902], [3.642, 6.116, 22.597], [7.801, 4.778, 18.262], [4.285, 7.897, 19.87], [8.897, 9.618, 22.596], [7.481, 4.37, 23.079], [8.851, 7.871, 24.554], [3.597, 0.872, 24.548], [2.232, 7.868, 23.075], [6.038, 0.866, 24.598], [1.561, 2.661, 20.25], [7.4, 1.117, 20.969], [4.848, 5.058, 16.2], [0.15, 7.958, 19.884], [1.879, 1.172, 12.99], [8.845, 0.873, 24.549], [9.395, 6.478, 16.675], [9.676, 5.103, 18.299], [10.145, 6.118, 24.182], [1.935, 7.749, 20.89], [2.232, 4.37, 23.079], [4.896, 9.617, 24.176], [6.362, 2.621, 22.791], [1.117, 9.619, 22.795], [4.351, 3.74, 17.958], [3.496, 2.705, 19.504], [6.042, 4.366, 24.608], [2.242, 4.465, 20.984], [8.89, 2.624, 22.597], [4.894, 6.117, 24.184], [2.228, 0.871, 23.077], [3.641, 2.627, 22.598], [7.077, 6.007, 19.902], [7.483, 7.868, 23.078], [5.113, 2.12, 20.644], [1.113, 6.118, 22.788], [2.413, 0.928, 21.0], [10.412, 1.418, 20.499], [3.325, 5.472, 18.46], [8.77, 2.64, 20.406], [8.849, 4.376, 24.554], [3.645, 9.616, 22.592], [1.112, 2.619, 22.787], [5.068, 0.198, 20.542], [9.155, 9.395, 19.64], [5.249, 5.082, 20.23], [0.063, 3.624, 16.754], [3.117, 9.662, 20.201], [8.617, 2.545, 15.536], [10.144, 9.618, 24.184], [3.529, 6.016, 20.352], [0.793, 7.867, 24.604], [0.788, 0.871, 24.606], [4.894, 2.619, 24.183], [5.896, 2.652, 18.928], [0.792, 4.367, 24.605], [7.657, 4.255, 20.965], [3.601, 7.87, 24.547], [7.157, 9.723, 20.172], [10.143, 2.62, 24.181], [10.23, 0.435, 18.637], [1.172, 9.559, 19.202], [4.976, 8.493, 18.021], [6.368, 9.618, 22.785], [8.891, 6.121, 22.596], [0.585, 8.128, 16.16], [2.775, 6.105, 16.303], [3.477, 6.148, 11.421], [3.452, 10.101, 12.161], [8.64, 1.686, 18.635], [0.686, 6.845, 18.136], [7.725, 3.062, 14.618], [5.384, 3.102, 11.788], [1.497, 7.875, 12.096], [3.699, 9.98, 18.403], [7.043, 6.22, 16.294], [1.286, 3.008, 17.241], [0.43, 2.252, 14.858], [5.156, 2.606, 16.286], [4.243, 8.486, 14.359], [9.744, 4.318, 14.537], [4.574, 3.746, 13.75], [2.391, 0.468, 11.953], [1.497, 7.11, 13.299], [0.002, 7.189, 16.953], [9.983, 3.171, 15.399], [6.552, 9.831, 18.304], [6.945, 1.447, 17.264], [9.63, 0.996, 12.838], [6.381, 6.997, 18.282], [2.476, 3.543, 16.946], [4.046, 7.892, 16.438]]}, "structure_after_r2SCAN": {"cell_angstrom": [10.5, 10.5, 30.0], "elements": "Si Si O O Si O O Si O Si Si Si O O O O Si Si O O O O Si O O O O O Si O Si O O O O O Si O Si O Si O O O O O O O O O Si O Si Si Si Si O Si O O O O O Si Si O O O O O O Si O O O O O O Hf O O O O O Hf O O Hf O Hf O O Hf O O O Hf Hf O Hf Hf O O Hf O O O O Hf Hf O Hf Hf Hf O O O O Hf O O O O O O O Hf O Hf Hf O O Hf O O O O Hf Hf Hf O Hf O O O Ca Ca O O O B Ca O O Ca B O O Ca O O B B B B O Ca O O O O", "tags": "100111101110010111010010101001011010100111000111111010001110000100111010112212212112222221111121121222211212222121211112221111112122212121211122111111111111111111111111111", "positions_angstrom": [[9.77, 5.208, 13.165], [10.06, 7.42, 6.49], [2.42, 7.739, 7.628], [3.507, 8.174, 10.014], [0.236, 0.998, 13.746], [0.763, 3.516, 9.659], [7.096, 6.278, 10.298], [6.4, 3.985, 7.036], [5.284, 9.996, 10.476], [4.842, 3.817, 14.839], [7.799, 1.006, 12.687], [7.18, 6.887, 6.184], [9.618, 8.591, 7.542], [1.876, 0.711, 10.709], [2.889, 2.609, 8.553], [0.764, 9.069, 9.772], [0.164, 4.81, 10.389], [7.641, 4.77, 9.78], [6.654, 5.325, 6.094], [9.348, 7.669, 10.748], [2.307, 5.9, 5.833], [6.117, 7.909, 5.453], [8.026, 7.01, 11.418], [0.992, 3.598, 7.027], [4.152, 4.258, 10.196], [8.722, 7.001, 5.624], [0.389, 10.072, 14.489], [6.251, 1.048, 8.6], [8.091, 9.01, 7.907], [8.456, 5.923, 12.554], [3.432, 8.661, 8.479], [0.099, 4.455, 11.975], [6.518, 4.08, 14.796], [0.709, 1.144, 8.474], [7.128, 3.7, 10.788], [4.889, 4.062, 7.606], [0.441, 7.753, 10.688], [2.571, 5.163, 8.307], [4.986, 8.916, 6.078], [0.289, 6.33, 13.754], [1.46, 10.481, 9.336], [7.03, 10.372, 13.557], [0.806, 8.001, 5.586], [0.138, 6.085, 7.251], [6.625, 2.439, 6.455], [4.704, 7.837, 12.205], [7.255, 0.958, 11.142], [0.991, 6.248, 10.265], [9.699, 3.754, 19.463], [9.234, 5.071, 9.772], [4.268, 8.978, 11.226], [2.778, 10.134, 8.471], [9.827, 9.233, 15.364], [1.266, 2.675, 8.362], [3.678, 4.028, 8.673], [6.469, 0.862, 6.976], [7.313, 8.222, 12.194], [7.278, 8.741, 13.741], [7.136, 2.403, 13.25], [7.447, 4.266, 8.236], [7.717, 10.283, 6.92], [4.834, 8.659, 7.684], [3.55, 8.438, 5.392], [6.661, 0.109, 9.89], [1.484, 5.181, 7.081], [7.299, 7.582, 7.67], [2.562, 6.812, 13.667], [7.746, 9.517, 9.404], [9.178, 10.124, 16.511], [5.354, 0.035, 6.051], [6.178, 8.088, 14.682], [2.321, 7.546, 6.014], [8.572, 6.418, 19.462], [8.764, 8.582, 14.346], [2.867, 4.283, 24.241], [5.312, 7.777, 24.289], [0.54, 1.897, 17.93], [5.632, 6.025, 22.477], [6.749, 0.777, 22.757], [6.45, 7.778, 20.601], [2.911, 6.022, 22.281], [7.215, 4.703, 17.977], [3.61, 7.797, 19.616], [8.166, 9.525, 22.28], [6.749, 4.276, 22.763], [8.12, 7.777, 24.238], [2.866, 0.778, 24.232], [1.5, 7.774, 22.759], [5.307, 0.773, 24.282], [0.926, 2.57, 19.977], [6.713, 1.051, 20.65], [4.33, 4.98, 15.863], [-0.492, 7.876, 19.639], [1.677, 1.064, 12.986], [8.114, 0.779, 24.233], [8.884, 6.432, 16.417], [9.085, 5.032, 18.065], [9.414, 6.025, 23.866], [1.269, 7.649, 20.607], [1.5, 4.276, 22.763], [4.165, 9.523, 23.86], [5.631, 2.527, 22.475], [0.386, 9.526, 22.479], [3.725, 3.608, 17.594], [2.871, 2.665, 19.214], [5.311, 4.272, 24.292], [1.552, 4.393, 20.66], [8.159, 2.53, 22.281], [4.163, 6.024, 23.868], [1.497, 0.777, 22.761], [2.91, 2.533, 22.282], [6.446, 5.907, 19.646], [6.752, 7.775, 22.762], [4.506, 2.087, 20.324], [0.381, 6.024, 22.472], [1.707, 0.827, 20.682], [9.745, 1.32, 20.217], [2.763, 5.347, 18.115], [8.109, 2.543, 20.101], [8.118, 4.283, 24.238], [2.913, 9.523, 22.276], [0.38, 2.526, 22.471], [4.375, 0.172, 20.26], [8.507, 9.31, 19.358], [4.599, 4.993, 19.998], [-0.415, 3.628, 16.558], [2.471, 9.586, 19.926], [8.223, 2.494, 15.376], [9.413, 9.524, 23.868], [2.878, 5.9, 20.049], [0.062, 7.773, 24.288], [0.056, 0.777, 24.29], [4.162, 2.526, 23.867], [5.252, 2.544, 18.547], [0.061, 4.273, 24.289], [6.944, 4.117, 20.648], [2.87, 7.776, 24.231], [6.551, 9.64, 19.912], [9.411, 2.526, 23.865], [9.604, 0.339, 18.39], [0.528, 9.451, 18.921], [4.375, 8.409, 17.82], [5.636, 9.524, 22.469], [8.159, 6.027, 22.28], [0.197, 7.999, 16.001], [2.277, 6.111, 16.0], [3.81, 5.765, 11.919], [3.321, 10.01, 12.175], [8.003, 1.562, 18.33], [0.12, 6.722, 17.963], [7.368, 3.055, 14.461], [5.383, 2.848, 11.534], [1.12, 7.963, 12.16], [3.063, 9.878, 18.121], [6.525, 6.187, 16.1], [0.746, 2.881, 16.98], [0.08, 2.211, 14.76], [4.647, 2.507, 15.79], [3.979, 8.592, 14.206], [9.313, 4.222, 14.317], [4.368, 3.936, 13.3], [2.271, 0.404, 11.964], [1.331, 7.042, 13.192], [-0.492, 7.085, 16.754], [9.566, 3.126, 15.234], [5.935, 9.739, 18.048], [6.332, 1.319, 16.969], [9.412, 0.941, 12.755], [5.744, 6.881, 18.042], [1.96, 3.3, 16.607], [3.6, 7.832, 16.157]]}, "run_times": ["melt and quench of 2 cells with the learned potential PET-MAD, 64 runs (171 atoms): 2,069 to 6,524 s each on 4 vCPUs (AMD EPYC, Intel Xeon).", "r²SCAN relaxation, 128 runs (171 atoms): 123 to 849 s each on 16 vCPUs (AMD EPYC, Intel Xeon).", "HSE06 single point, 4 runs (171 atoms): 473 to 707 s each on 16 vCPUs (AMD EPYC)."]}